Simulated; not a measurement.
{"formula": "VSe2", "space_group": "C2/m", "property": "magnetic ground state among collinear orders", "method": {"name": "r²SCAN+rVV10", "program": "dft", "known_error": "On metals of V to Ni other than oxides and halides in our tests, it told rightly whether a magnet has a net moment or is an antiferromagnet in 82 of 96, made strong magnets' net moments 14% too large on average, and gave moments to 13 of 22 that have no magnetic order. Its competing phases and elements may have used any of our builds. Put on one zero, their energies agreed within 0.13 meV per atom in nine of ten, but about one magnetic run in fifty ended in another state."}, "notes": ["The moments are spins alone, and a site's is that within a sphere whose radius is about 0.4 of its atom's shortest bond.", "The polarisation is averaged over about 0.1 eV.", "Moments that are too large can reverse the polarisation's sign, as they do in iron.", "In our tests, without rVV10, r²SCAN made most magnetic metals' net moments too large, a few by over half. A weak moment can be several times too large, and even a large one may not be real.", "Without a U, r²SCAN+rVV10 can turn an insulating sulfide or selenide with moments into a metal, as r²SCAN did GaV₄S₈ in our tests, though most such metals had no gap in HSE06 either."], "caution": "Some of these results are doubtful; see the notes after them.", "values": {"magnetic_order": "ferromagnetic", "kind_of_order_is_decided_in_this_method": false, "net_moment_μB_per_formula_unit": 1.12, "magnetisation_T": 0.21, "site_moments_μB": {"V": 1.26, "Se": -0.13}, "spin_polarisation_at_fermi_level_percent": 81, "list_of_orders": [{"order": "parallel spins", "energy_meV_per_magnetic_atom": 0}, {"order": "spins opposed in none of the V–V pairs at 3.38 Å, none at 5.82 Å and all at 6.60 Å", "energy_meV_per_magnetic_atom": 2.7}, {"order": "spins opposed in half of the V–V pairs at 3.38 Å, all at 5.82 Å and 1/3 at 6.60 Å", "energy_meV_per_magnetic_atom": 41}, {"order": "spins opposed in half of the V–V pairs at 3.38 Å, all at 5.82 Å and 2/3 at 6.60 Å", "energy_meV_per_magnetic_atom": 41}, {"order": "spins opposed in all of the V–V pairs at 3.38 Å, none at 5.82 Å and 1/3 at 6.60 Å", "energy_meV_per_magnetic_atom": 49}]}, "structure": {"cell": {"a": 5.821, "b": 3.438, "c": 6.597, "beta": 107.16}, "sites": [["V", "2a", 0, 0, 0], ["Se", "4i", 0.2517, 0, 0.7556]], "relaxed_in": "r²SCAN+rVV10", "starting_structure": "a calculated one from the Open Quantum Materials Database"}, "ground_state": {"method": "r²SCAN+rVV10", "program": "dft", "energy_above_hull_meV_per_atom": 16}, "notes_on_the_results": {"notes": ["By their coarse meshes of k-points, the list's energies can be several meV off.", "Another structure of this formula, one built by analogy with a form of TaSe₂, in space group R3m, lies 11 meV per atom below the crystal.", "Another structure of this formula, one from the Materials Project in space group P-3m1, lies 6 meV per atom below the crystal.", "The magnetic order is undecided, since the lowest states are too close to rank with confidence. One of them has opposed spins and no net moment, and the values are for another.", "This is the lowest state found from 15 collinear starts. The list's distances and energies, per V, are from rougher runs with fewer k-points, on the structure relaxed from parallel spins. With the two compared states relaxed and with the full k-points, the best other state of short period lies 2.4 meV per V higher. An order that turns over less often, as with two layers up and two down, or unevenly, as with one spin in four, lies closer to parallel spins, at +2.1 meV per V with the full k-points, but isn't counted as the best other state. The list leaves out further states, from +43 up."]}}